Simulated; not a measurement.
{"material": "amorphous SiO₂/largely crystalline HfO₂ with an oxide layer of 50% B and 50% Ce", "family": "dipole layers between amorphous silica and largely crystalline hafnia", "design": {"dopant": "B", "codopant": "Ce", "share": 50}, "added_cations_1e14_per_cm2": {"B": 3.63, "Ce": 3.63}, "method": "Learned potentials made this structure. NEP89 quenched the two films, and PET-MAD relaxed them, and then, with every mass set to 25 u, melted the middle of the stack at 5000 K, held it at 3200 K for 4.5 ps, cooled it to 1400 K in 9 ps and then to 100 K, and relaxed it. r²SCAN at 500 eV (PAW, Γ point, dipole correction) then relaxed it for up to 12 steps, towards 0.12 eV/Å. Atoms tagged 0 stayed where the potentials put them, and those tagged 2 moved as one body. The undoped stacks' and crystalline oxides' values were calculated beforehand in the DFT code, with the same PAW files. A threshold shift is the vacuum step of a blank, which is the same stack with a layer of HfO₂, less this stack's.", "check_against_measurements": "This method missed its check: for six elements, differences between mean shifts were 0.32 V off, where 0.25 was allowed and predicting no change gives 0.44. That supports a large change's direction, and not its size. The other quantities are unchecked. No measured shift was compared for B. No measured shift was compared for Ce.", "limits": "There is no silicon channel, gate metal or fixed charge, and the layer was put at the interface by hand. The potentials have no explicit long-range electrostatics. PET-MAD's energies favour large dipoles more than r²SCAN's do, so it probably exaggerates differences between layers. The slab's free faces can set its gap. The melt's height is fixed by an assumed volume for each oxide, which the added thickness mostly repeats.", "note": "This is one small glass. Its step scatters from glass to glass by 0.6 to 1.2 V, depending on the layer, so only the mean of many is a prediction. A state's shares are as the DFT code divides it among the atoms, and another division would give other shares.", "zero_of_the_shifts": "The blank only adds HfO₂ to HfO₂, which should shift nothing, yet its vacuum step lies 0.26 ± 0.05 V from that of the stack with no layer, for an unknown cause. So the zero of these shifts is unsure by about that much, and those from the blank were mostly more negative than the measured ones.", "threshold_shift_of_all_cells_V": {"mean": -0.518, "standard_error": 0.064, "cells": 124, "mean_from_the_stack_with_no_layer": -0.257}, "r2SCAN": {"vacuum_step_hafnia_less_silica_eV": -1.937, "slab_gap_eV": 1.119, "highest_filled_state_shares": {"Si": 0.01, "O": 0.92, "Hf": 0.01, "B": 0.02, "Ce": 0.04}, "lowest_empty_state_shares": {"Si": 0.0, "O": 0.04, "Hf": 0.0, "B": 0.0, "Ce": 0.96}, "threshold_shift_V": 0.409, "largest_force_left_eV_per_angstrom": 0.243, "dopants": {"B": {"effective_coordination_number": 2.9, "oxygen_bond_angstrom": 1.372, "share_of_its_oxygens_on_Si": 0.2, "share_of_its_oxygens_on_Hf": 0.4}, "Ce": {"effective_coordination_number": 4.06, "oxygen_bond_angstrom": 2.165, "share_of_its_oxygens_on_Si": 0.31, "share_of_its_oxygens_on_Hf": 0.44}}, "Si_O_Si_bridges": 44, "oxygens_on_one_Si": 9, "O_O_bonds": 0}, "structure_from_the_learned_potentials": {"cell_angstrom": [10.5, 10.5, 29.0], "elements": "Si O O O O O O O O O Si O Si O O Si Si Si O O O O Si O O O O O Si O O Si O O O Si Si O O O O O O O O Si O Si O O Si Si Si O Si Si Si Si O O Si O O Si O O O Si O O Si O O O Hf Hf Hf O O Hf Hf O O O O Hf O O O Hf O O Hf O O O Hf O O Hf Hf Hf O Hf O O O O Hf O Hf O O O Hf Hf O O O O Hf O Hf O Hf O O O O Hf O O O O O O O Hf O O O O Hf Hf B B Ce B O O O O Ce O O O O O Ce O B O Ce O O O", "tags": "1011111110001011000010010010010011111100010010001011111110001100110001112112111111112222111212121212212112212222211121222121221212221121112112221111111111111111111111", "positions_angstrom": [[7.437, 5.503, 11.045], [1.604, 3.578, 8.636], [9.109, 1.679, 9.482], [3.936, 2.894, 14.661], [8.03, 8.937, 12.456], [8.242, 9.802, 9.969], [0.585, 2.587, 10.864], [6.061, 4.886, 10.394], [5.375, 9.261, 10.738], [5.848, 6.997, 8.998], [1.526, 3.075, 7.102], [8.261, 9.441, 5.371], [10.224, 1.277, 10.585], [1.726, 1.472, 7.037], [9.732, 7.183, 11.864], [3.28, 6.665, 12.228], [8.939, 3.014, 6.018], [4.393, 4.19, 7.044], [9.164, 0.213, 7.494], [5.529, 4.785, 5.986], [4.298, 0.858, 10.65], [5.599, 0.946, 6.2], [9.341, 0.075, 5.877], [0.07, 6.208, 16.348], [7.541, 5.536, 7.556], [2.897, 3.779, 6.439], [2.056, 1.068, 13.431], [0.413, 10.182, 5.615], [8.28, 0.438, 8.815], [3.998, 6.083, 15.822], [4.138, 5.215, 8.277], [7.196, 8.347, 6.004], [0.421, 5.247, 10.27], [0.666, 0.067, 10.065], [2.576, 3.961, 11.236], [9.391, 9.427, 14.809], [1.344, 9.248, 9.449], [9.017, 5.702, 13.7], [1.435, 9.415, 7.855], [3.192, 10.084, 5.967], [8.231, 4.339, 5.314], [8.329, 4.27, 11.668], [5.116, 2.912, 7.74], [6.744, 0.899, 8.53], [8.184, 6.38, 9.837], [7.1, 5.345, 5.996], [7.702, 2.66, 7.041], [7.386, 6.855, 8.5], [2.85, 9.166, 10.022], [7.171, 6.848, 5.316], [1.335, 3.895, 10.204], [4.934, 5.807, 9.618], [5.354, 0.119, 11.687], [7.179, 6.566, 12.26], [4.233, 9.939, 9.768], [8.491, 7.379, 12.894], [8.156, 10.234, 11.568], [1.708, 10.411, 6.599], [7.702, 8.119, 7.533], [9.097, 1.572, 5.226], [9.036, 4.144, 13.147], [5.692, 1.192, 14.864], [4.488, 10.1, 8.196], [6.295, 1.896, 7.338], [0.63, 7.855, 9.802], [8.669, 7.922, 14.526], [5.653, 8.899, 6.021], [4.717, 10.113, 6.587], [10.487, 3.394, 6.528], [3.537, 8.13, 12.85], [0.458, 6.722, 10.959], [3.965, 6.366, 10.784], [4.759, 6.044, 23.774], [1.25, 6.024, 20.136], [4.969, 5.81, 17.528], [6.198, 9.548, 22.247], [10.393, 2.352, 18.379], [3.692, 2.564, 19.853], [8.31, 0.156, 14.85], [7.726, 1.889, 15.601], [2.53, 7.787, 19.71], [6.845, 0.684, 11.835], [6.366, 2.547, 20.081], [6.25, 4.395, 18.27], [2.317, 6.046, 23.723], [0.947, 2.547, 22.242], [10.01, 9.546, 23.774], [5.083, 0.797, 21.956], [6.412, 6.053, 20.19], [7.665, 0.956, 19.652], [1.219, 9.568, 20.099], [10.332, 7.797, 21.959], [5.137, 2.659, 18.337], [5.084, 7.796, 21.96], [5.929, 7.724, 18.159], [10.333, 4.297, 21.958], [0.078, 9.467, 18.137], [2.317, 2.547, 23.715], [6.742, 9.594, 20.0], [8.864, 4.295, 23.351], [6.201, 2.546, 22.252], [7.737, 4.466, 19.635], [10.01, 6.046, 23.774], [7.49, 7.664, 19.636], [3.746, 4.083, 17.851], [5.083, 4.295, 21.96], [2.359, 0.794, 21.76], [0.864, 4.22, 18.304], [0.948, 6.047, 22.248], [2.317, 9.55, 23.721], [3.611, 4.294, 23.348], [7.568, 2.549, 23.73], [7.611, 4.292, 21.767], [6.649, 1.008, 17.861], [2.516, 4.266, 19.51], [10.376, 6.133, 18.531], [7.611, 0.802, 21.767], [1.208, 2.437, 20.094], [7.61, 7.796, 21.766], [4.758, 9.546, 23.771], [3.611, 0.795, 23.346], [8.962, 6.072, 20.044], [6.198, 6.045, 22.25], [3.699, 9.394, 19.321], [3.612, 7.795, 23.349], [7.568, 9.55, 23.721], [4.671, 10.452, 13.144], [2.361, 4.298, 21.761], [9.371, 0.366, 18.919], [8.862, 7.796, 23.35], [10.012, 2.545, 23.771], [10.332, 0.796, 21.956], [9.115, 8.004, 18.46], [1.253, 7.752, 18.188], [4.759, 2.544, 23.774], [3.989, 0.972, 17.928], [1.247, 0.793, 18.031], [2.588, 0.799, 19.568], [7.568, 6.047, 23.722], [0.034, 3.593, 13.259], [8.879, 2.742, 19.648], [2.36, 7.796, 21.765], [0.948, 9.546, 22.246], [8.864, 0.796, 23.35], [5.031, 2.448, 15.227], [3.234, 5.701, 14.788], [8.378, 5.694, 15.828], [1.174, 6.428, 15.538], [9.2, 2.32, 16.776], [3.644, 6.224, 19.134], [10.101, 9.466, 16.265], [0.101, 9.532, 13.733], [2.188, 9.336, 13.956], [1.675, 6.693, 12.014], [8.785, 4.979, 17.862], [6.551, 6.15, 16.182], [5.849, 2.977, 16.2], [4.317, 9.807, 15.396], [5.164, 9.712, 17.667], [8.115, 3.378, 14.304], [4.915, 0.093, 14.48], [3.624, 5.585, 13.442], [2.142, 3.048, 13.199], [1.894, 5.328, 15.043], [9.417, 0.718, 11.875], [1.643, 7.66, 15.206]]}, "structure_after_r2SCAN": {"cell_angstrom": [10.5, 10.5, 29.0], "elements": "Si O O O O O O O O O Si O Si O O Si Si Si O O O O Si O O O O O Si O O Si O O O Si Si O O O O O O O O Si O Si O O Si Si Si O Si Si Si Si O O Si O O Si O O O Si O O Si O O O Hf Hf Hf O O Hf Hf O O O O Hf O O O Hf O O Hf O O O Hf O O Hf Hf Hf O Hf O O O O Hf O Hf O O O Hf Hf O O O O Hf O Hf O Hf O O O O Hf O O O O O O O Hf O O O O Hf Hf B B Ce B O O O O Ce O O O O O Ce O B O Ce O O O", "tags": "1011111110001011000010010010010011111100010010001011111110001100110001112112111111112222111212121212212112212222211121222121221212221121112112221111111111111111111111", "positions_angstrom": [[7.447, 5.54, 11.032], [1.604, 3.578, 8.636], [9.127, 1.672, 9.475], [4.252, 3.02, 14.42], [8.042, 8.934, 12.453], [8.244, 9.795, 9.963], [0.632, 2.548, 10.859], [6.05, 4.92, 10.425], [5.385, 9.289, 10.736], [5.848, 6.997, 8.998], [1.526, 3.075, 7.102], [8.261, 9.441, 5.371], [10.237, 1.261, 10.578], [1.726, 1.472, 7.037], [9.768, 7.139, 11.863], [3.312, 6.806, 12.147], [8.939, 3.014, 6.018], [4.393, 4.19, 7.044], [9.164, 0.213, 7.494], [5.529, 4.785, 5.986], [4.298, 0.883, 10.63], [5.599, 0.946, 6.2], [9.341, 0.075, 5.877], [0.266, 6.299, 16.141], [7.541, 5.536, 7.556], [2.897, 3.779, 6.439], [2.108, 1.258, 13.595], [0.413, 10.182, 5.615], [8.28, 0.438, 8.815], [4.322, 6.36, 15.679], [4.138, 5.215, 8.277], [7.196, 8.347, 6.004], [0.418, 5.21, 10.279], [0.648, 0.021, 10.087], [2.634, 3.955, 11.168], [9.648, 9.428, 14.643], [1.351, 9.226, 9.444], [9.0, 5.651, 13.704], [1.435, 9.415, 7.855], [3.192, 10.084, 5.967], [8.231, 4.339, 5.314], [8.376, 4.293, 11.574], [5.116, 2.912, 7.74], [6.744, 0.899, 8.53], [8.192, 6.409, 9.832], [7.1, 5.345, 5.996], [7.702, 2.66, 7.041], [7.386, 6.855, 8.5], [2.856, 9.182, 10.011], [7.171, 6.848, 5.316], [1.344, 3.872, 10.199], [4.931, 5.816, 9.605], [5.365, 0.159, 11.656], [7.226, 6.572, 12.277], [4.233, 9.949, 9.762], [8.552, 7.384, 12.905], [8.161, 10.227, 11.557], [1.708, 10.411, 6.599], [7.702, 8.119, 7.533], [9.097, 1.572, 5.226], [9.114, 4.145, 13.017], [5.863, 1.224, 14.868], [4.488, 10.1, 8.196], [6.295, 1.896, 7.338], [0.683, 7.813, 9.81], [8.936, 7.946, 14.466], [5.653, 8.899, 6.021], [4.717, 10.113, 6.587], [10.487, 3.394, 6.528], [3.476, 8.316, 12.663], [0.497, 6.682, 10.965], [3.945, 6.447, 10.704], [5.134, 6.373, 23.502], [1.606, 6.373, 19.864], [5.429, 6.141, 17.291], [6.573, 9.876, 21.976], [10.718, 2.804, 18.13], [4.064, 2.888, 19.587], [8.512, 0.095, 14.874], [7.96, 1.847, 15.531], [2.89, 8.114, 19.429], [6.861, 0.696, 11.823], [6.746, 2.862, 19.806], [6.797, 4.65, 17.906], [2.692, 6.375, 23.451], [1.322, 2.876, 21.97], [10.385, 9.875, 23.502], [5.458, 1.126, 21.684], [6.775, 6.35, 19.886], [8.065, 1.257, 19.404], [1.574, 9.905, 19.806], [10.707, 8.126, 21.688], [5.532, 2.97, 18.082], [5.459, 8.124, 21.689], [6.298, 8.077, 17.903], [10.708, 4.626, 21.686], [0.458, 9.807, 17.858], [2.692, 2.876, 23.444], [7.104, 9.916, 19.744], [9.238, 4.624, 23.079], [6.576, 2.875, 21.981], [8.137, 4.731, 19.416], [10.385, 6.375, 23.502], [7.863, 7.987, 19.368], [4.244, 4.442, 17.646], [5.458, 4.624, 21.688], [2.734, 1.123, 21.489], [1.406, 4.552, 18.02], [1.323, 6.376, 21.976], [2.692, 9.879, 23.449], [3.986, 4.623, 23.077], [7.943, 2.878, 23.458], [7.986, 4.621, 21.495], [7.063, 1.305, 17.579], [2.957, 4.634, 19.261], [10.76, 6.455, 18.256], [7.986, 1.13, 21.495], [1.558, 2.765, 19.832], [7.985, 8.125, 21.494], [5.133, 9.874, 23.5], [3.986, 1.123, 23.074], [9.29, 6.415, 19.72], [6.572, 6.374, 21.978], [4.05, 9.732, 19.041], [3.987, 8.124, 23.078], [7.943, 9.878, 23.449], [4.698, 10.581, 13.137], [2.736, 4.627, 21.49], [9.708, 0.695, 18.556], [9.237, 8.124, 23.078], [10.386, 2.874, 23.499], [10.707, 1.124, 21.684], [9.514, 8.364, 18.23], [1.64, 8.069, 17.886], [5.134, 2.872, 23.503], [4.373, 1.312, 17.672], [1.578, 1.199, 17.747], [2.913, 1.164, 19.277], [7.943, 6.376, 23.451], [0.152, 3.74, 13.166], [9.274, 2.983, 19.525], [2.735, 8.125, 21.494], [1.323, 9.875, 21.974], [9.238, 1.125, 23.079], [5.319, 2.592, 15.026], [3.508, 5.901, 14.702], [8.588, 5.244, 15.794], [1.399, 6.489, 15.372], [9.456, 2.641, 16.505], [4.038, 6.563, 18.915], [10.628, 9.663, 15.939], [0.204, 9.558, 13.419], [2.251, 9.535, 13.898], [1.719, 6.598, 12.012], [9.431, 4.902, 17.817], [7.033, 6.416, 16.033], [6.172, 3.188, 15.931], [4.443, 9.902, 15.38], [5.518, 10.029, 17.42], [8.246, 3.25, 14.102], [5.013, 0.192, 14.448], [3.832, 5.812, 13.357], [2.292, 3.219, 13.192], [2.221, 5.393, 15.038], [9.398, 0.745, 11.865], [1.852, 7.692, 14.973]]}, "run_times": ["melt and quench of 2 cells with the learned potential PET-MAD, 64 runs (166 atoms): 3,548 to 6,232 s each on 4 vCPUs (AMD EPYC, Intel Xeon).", "r²SCAN relaxation, 127 runs (166 atoms): 503 to 9,206 s each on 16 vCPUs (AMD EPYC, Intel Xeon).", "HSE06 single point, 4 runs (166 atoms): 653 to 1,732 s each on 16 vCPUs (AMD EPYC, Intel Xeon)."]}